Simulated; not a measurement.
{"formula": "La4P2TeSe", "space_group": "P2/m", "property": "electric field gradients and quadrupole couplings", "method": {"name": "r²SCAN+rVV10", "program": "dft", "known_error": "In our tests on 74 crystals, 83 quadrupole couplings of various elements lay typically 10% from the measured ones, and within 25% four times in five, though small ones can be far off."}, "notes": ["The gradients are for atoms at rest. Vzz is the tensor's principal value of largest size. A coupling is the size of eQVzz/h, for the isotope's tabulated quadrupole moment Q (Stone, IAEA, INDC(NDS)-0833, 2021). A site's number counts its element's sites in the structure's order.", "Spin–orbit coupling is left out, which can move the gradients at and beside Te. In our tests it moved some heavy elements' by next to nothing, and Bi's in Bi₂Se₃ by over half."], "structure": {"cell": {"a": 7.489, "b": 4.319, "c": 7.643, "beta": 109.01}, "sites": [["La", "2m", 0.2655, 0, 0.7767], ["La", "2n", 0.249, 0.5, 0.228], ["P", "1a", 0, 0, 0], ["P", "1e", 0.5, 0.5, 0], ["Te", "1f", 0, 0.5, 0.5], ["Se", "1g", 0.5, 0, 0.5]], "relaxed_in": "r²SCAN+rVV10", "starting_structure": "a calculated one from the Alexandria database"}, "values": {"sites": {"La1": {"Vzz_1e21_V_per_m2": 1.97, "asymmetry": 0.14, "Vzz_axis": "along its bonds to P and Se", "isotope": "139La", "quadrupole_coupling_size_MHz": 9.8, "highest_NQR_line_MHz": 2.09}, "La2": {"Vzz_1e21_V_per_m2": -1.99, "asymmetry": 0.18, "Vzz_axis": "along its bonds to P and Te", "isotope": "139La", "quadrupole_coupling_size_MHz": 9.92, "highest_NQR_line_MHz": 2.12}, "P1": {"Vzz_1e21_V_per_m2": 0.43, "asymmetry": 0.17}, "P2": {"Vzz_1e21_V_per_m2": 0.41, "asymmetry": 0.01}, "Te": {"Vzz_1e21_V_per_m2": 0.65, "asymmetry": 0.48}, "Se": {"Vzz_1e21_V_per_m2": -0.5, "asymmetry": 0.41}}}, "ground_state": {"method": "r²SCAN+rVV10", "program": "dft", "energy_above_hull_meV_per_atom": 13, "magnetic_order": "none"}, "notes_on_the_results": {"notes": ["At P1, P2, Te and Se, a coarser mesh of k-points may change the gradient by up to a quarter, or by 0.04 × 10²¹ V/m² where it is small."]}, "run_times": {"this_property": ["r²SCAN+rVV10 single point with electric field gradients, 2 runs (8 atoms): 21 s (864 k-points) and 36 s (1,760 k-points) on 16 vCPUs (AMD EPYC)."]}}